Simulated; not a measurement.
{"formula": "HfTi7N8", "space_group": "Fm-3m", "property": "dilute substitutional solute", "of": {"solute": "V"}, "method": {"name": "r²SCAN supercell, relaxed in a fixed cell and corrected for its strain", "program": "dft", "known_error": "In pure non-magnetic metals, plain r²SCAN missed 22 measured heats of solution by 0.13 eV on average and up to 0.5, 32 changes of volume by 0.6 Å³ and up to 3.8, with transition metals' the worst, and 18 bindings with a vacancy by 0.07 eV and up to 0.2, and all three heats at saturation were 0.3 to 0.7 eV too high; no compound was checked."}, "notes": ["One atom of V took the place of one of Hf or Ti or N in a supercell of 96 atoms that repeats every 10.5 Å, and the atoms were relaxed in the fixed cell. Each of five unlike sites was calculated.", "No site between the atoms was calculated. Each relaxation kept its starting symmetry, so a lower form with less would have been missed. Zero-point motion and the entropy of vibrations are left out.", "An element's sites are numbered in the order in which the structure lists them.", "The values leave out spin–orbit coupling."], "caution": "Some of these results are doubtful; see the notes after them.", "values": {"replaces": "Hf", "heat_of_solution_from_its_element_eV": -1.12, "chemical_potential_of_the_replaced_atom_for_that_heat_from_its_element_eV": -2.08, "heat_of_solution_at_saturation_eV": -0.17, "change_of_volume_Å3_per_solute_atom": -5.2, "solute_moment_μB": 1.4}, "structure": {"cell": {"a": 8.554}, "sites": [["Hf", "4a", 0, 0, 0], ["Ti", "4b", 0.5, 0.5, 0.5], ["Ti", "24d", 0, 0.25, 0.25], ["N", "8c", 0.25, 0.25, 0.25], ["N", "24e", 0.254, 0, 0]], "relaxed_in": "r²SCAN", "starting_structure": "an ordered model of a disordered alloy, made by putting other elements into a structure from the Materials Project or the Crystallography Open Database and relaxing it with the learned potential PET-OMat"}, "ground_state": {"method": "r²SCAN", "program": "dft", "energy_above_hull_meV_per_atom": 19, "magnetic_order": "none"}, "notes_on_the_results": {"notes": ["Its heat of solution on Hf is −1.12 eV, counted from bcc V (space group Im-3m), so dissolving it gives off heat. That is for the growth of the host that favours the solute most, with a chemical potential, counted from the element at 0 K, of −2.08 eV for Hf, in equilibrium with solid TiN from the Materials Project and solid Hf₁₁N₁₂ from OQMD. It would be −0.84 eV on Ti2, −0.80 eV on Ti1, 5.28 eV on N1 and 5.78 eV on N2, in the growth that favours each. So those differences aren't site preferences. In a growth in which the host is poorest in Hf, the V prefers the site of Hf to that of Ti2 by 0.28 eV. In a growth in which the host is poorest in Ti, the V prefers the site of Hf to that of Ti2 by 0.28 eV. In a growth in which the host is poorest in N, the V prefers the site of Hf to that of Ti2 by 0.28 eV. At saturation the heat on Hf is −0.17 eV, with chemical potentials, counted from the elements at 0 K, of −0.96 eV for V and −2.08 eV for Hf, in equilibrium with solid TiN from the Materials Project and solid VN from the Materials Project. With little or no cost even then, it may dissolve far beyond the dilute limit, or form a compound that isn't listed.", "Relaxing moves the nearest atoms: 6 N by 0.04 Å inwards on average. By the cell's stress and the host's bulk modulus, each atom of V would shrink the crystal by 5.2 Å³, or 53% of a mean atom's volume. For the fixed cell's strain, 0.02 eV has been taken off its energy there. The V has a moment of 1.38 μB. A real solute's may fluctuate or be screened, which this calculation can't show, and its size and heat depend on it. The cell has a net moment of 1.20 μB, along the solute's."]}, "run_times": {"this_property": ["Choice of a supercell: 2 s on 16 vCPUs (Intel Xeon).", "r²SCAN single point, 3 runs (16 atoms, 1,080 k-points): 61 to 87 s each on 4 vCPUs (AMD EPYC), summing to 3.6 min.", "r²SCAN single point, 10 runs (96 atoms): from 67 s (3×3×3 k-mesh, spin-polarised) to 7.9 min (180 k-points) on 16 vCPUs (AMD EPYC), summing to 46 min.", "r²SCAN relaxation in a fixed cell, 17 runs (96 atoms, 3×3×3 k-mesh): from 53 s (4 steps) to 15 min (spin-polarised, 12 steps) on 16 vCPUs (AMD EPYC), summing to 84 min.", "Together these used 35 vCPU-hours.", "Its runs, timed or not, include those on the perfect crystal, but not any shared ones behind its elements' energies and its competing phases."]}}